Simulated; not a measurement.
{"material": "amorphous SiO₂/largely crystalline HfO₂ with an oxide layer of 75% C and 25% Ag", "family": "dipole layers between amorphous silica and largely crystalline hafnia", "design": {"dopant": "C", "codopant": "Ag", "share": 25}, "added_cations_1e14_per_cm2": {"Ag": 1.81, "C": 5.44}, "method": "Learned potentials made this structure. NEP89 quenched the two films, and PET-MAD relaxed them, and then, with every mass set to 25 u, melted the middle of the stack at 5000 K, held it at 3200 K for 4.5 ps, cooled it to 1400 K in 9 ps and then to 100 K, and relaxed it. r²SCAN at 500 eV (PAW, Γ point, dipole correction) then relaxed it for up to 12 steps, towards 0.12 eV/Å. Atoms tagged 0 stayed where the potentials put them, and those tagged 2 moved as one body. The undoped stacks' and crystalline oxides' values were calculated beforehand in the DFT code, with the same PAW files. A threshold shift is the vacuum step of a blank, which is the same stack with a layer of HfO₂, less this stack's. In trials with C alone, no chain of bonds joined the silica to the hafnia in 12 of 16 cells. The shift of such a cell is that of two separate faces with the oxide between them, and not of a bonded gate stack. About half of the carbon was free CO₂.", "check_against_measurements": "This method missed its check: for six elements, differences between mean shifts were 0.32 V off, where 0.25 was allowed and predicting no change gives 0.44. That supports a large change's direction, and not its size. The other quantities are unchecked. No measured shift was compared for Ag. No measured shift was compared for C.", "limits": "There is no silicon channel, gate metal or fixed charge, and the layer was put at the interface by hand. The potentials have no explicit long-range electrostatics. PET-MAD's energies favour large dipoles more than r²SCAN's do, so it probably exaggerates differences between layers. The slab's free faces can set its gap. The melt's height is fixed by an assumed volume for each oxide, which the added thickness mostly repeats.", "note": "This is one small glass. Its step scatters from glass to glass by 0.6 to 1.2 V, depending on the layer, so only the mean of many is a prediction. A state's shares are as the DFT code divides it among the atoms, and another division would give other shares.", "zero_of_the_shifts": "The blank only adds HfO₂ to HfO₂, which should shift nothing, yet its vacuum step lies 0.26 ± 0.05 V from that of the stack with no layer, for an unknown cause. So the zero of these shifts is unsure by about that much, and those from the blank were mostly more negative than the measured ones.", "threshold_shift_of_all_cells_V": {"mean": -0.97, "standard_error": 0.121, "cells": 117, "mean_from_the_stack_with_no_layer": -0.696}, "r2SCAN": {"vacuum_step_hafnia_less_silica_eV": -3.293, "slab_gap_eV": 1.72, "highest_filled_state_shares": {"Si": 0.02, "O": 0.41, "Hf": 0.0, "C": 0.0, "Ag": 0.56}, "lowest_empty_state_shares": {"Si": 0.0, "O": 0.42, "Hf": 0.44, "C": 0.14, "Ag": 0.01}, "threshold_shift_V": 2.331, "largest_force_left_eV_per_angstrom": 0.694, "dopants": {"Ag": {"effective_coordination_number": 2.99, "oxygen_bond_angstrom": 2.264, "share_of_its_oxygens_on_Si": 0.17, "share_of_its_oxygens_on_Hf": 0.5}, "C": {"effective_coordination_number": 2.3, "oxygen_bond_angstrom": 1.2, "share_of_its_oxygens_on_Si": 0.0, "share_of_its_oxygens_on_Hf": 0.36}}, "Si_O_Si_bridges": 46, "oxygens_on_one_Si": 4, "O_O_bonds": 0}, "structure_from_the_learned_potentials": {"cell_angstrom": [10.5, 10.5, 30.0], "elements": "Si O Si O O Si Si O Si O O O O Si O Si O O O O Si O Si O O Si Si Si O O O O Si O O Si O O O Si O O O Si O Si O O O O O O O Si Si O O O O O O O Si Si Si O Si O O Si O O Hf Hf Hf Hf Hf O O O Hf Hf O Hf Hf O O O O O O Hf O O O O O O Hf Hf O Hf O O O O O O Hf O O O Hf O Hf O Hf Hf O O O O O Hf O Hf O O O O O Hf Hf O Hf Hf O O O O O O O O C C O O C O O O Ag O O O O O O O Ag C O C C", "tags": "111100101001000000000101111000010101001010100010101100110001111111110011222122222111221121121212111112121112121222121121221212121221122121112122111111111111111111111", "positions_angstrom": [[7.062, 4.777, 9.103], [5.233, 2.526, 11.835], [1.402, 1.02, 11.762], [1.317, 9.983, 12.377], [0.617, 8.298, 5.79], [5.634, 7.336, 8.471], [5.411, 4.114, 11.441], [6.863, 6.361, 8.92], [0.032, 9.125, 11.89], [8.092, 10.269, 7.866], [0.619, 5.64, 5.926], [5.013, 8.065, 9.749], [3.835, 1.949, 5.3], [0.667, 4.243, 6.756], [4.625, 6.351, 7.645], [8.202, 0.136, 6.272], [4.425, 3.103, 7.541], [7.179, 9.641, 5.46], [0.771, 4.534, 8.354], [8.822, 2.155, 8.5], [4.677, 1.736, 8.38], [5.727, 4.172, 9.831], [8.435, 2.931, 7.134], [2.661, 9.188, 9.654], [6.657, 4.875, 12.164], [2.992, 6.069, 11.476], [4.187, 1.386, 11.293], [1.352, 7.004, 6.386], [7.817, 1.752, 6.149], [5.42, 7.312, 5.298], [9.778, 3.491, 6.434], [0.084, 9.002, 10.272], [3.579, 0.453, 5.943], [8.321, 3.005, 12.27], [2.006, 3.444, 6.323], [3.908, 8.825, 10.636], [9.753, 10.49, 5.792], [1.272, 7.04, 8.019], [3.423, 7.646, 11.689], [5.799, 8.831, 5.865], [4.461, 10.245, 11.295], [2.869, 7.014, 5.837], [2.839, 1.633, 12.131], [7.788, 0.97, 8.915], [6.238, 1.427, 8.704], [0.658, 9.84, 6.288], [8.296, 4.564, 10.128], [2.009, 0.063, 5.733], [0.102, 6.22, 10.288], [0.725, 9.852, 7.897], [7.838, 0.358, 10.412], [9.236, 10.0, 12.356], [3.978, 0.544, 7.521], [3.627, 3.347, 6.146], [0.136, 6.216, 11.912], [1.217, 0.827, 10.134], [5.976, 8.555, 7.458], [4.214, 4.76, 5.547], [7.401, 4.099, 7.657], [1.641, 5.745, 12.347], [10.44, 7.682, 12.555], [3.892, 1.812, 9.766], [8.194, 4.487, 11.753], [1.191, 5.888, 9.152], [7.579, 10.071, 11.854], [4.118, 4.99, 11.872], [1.196, 9.854, 9.432], [9.382, 5.355, 12.417], [4.566, 9.791, 5.382], [4.319, 6.324, 6.042], [0.271, 1.899, 12.412], [2.623, 5.8, 9.907], [6.895, 4.366, 23.17], [9.483, 2.613, 24.268], [4.232, 9.615, 24.261], [0.334, 5.944, 20.561], [9.485, 9.612, 24.266], [8.336, 0.866, 24.694], [5.486, 6.114, 22.685], [2.765, 6.115, 22.881], [1.649, 4.366, 23.172], [2.42, 0.686, 18.525], [1.378, 0.865, 21.067], [0.314, 2.649, 20.558], [9.482, 6.111, 24.268], [5.526, 4.368, 24.645], [4.674, 8.923, 15.737], [1.447, 4.352, 21.112], [0.276, 7.868, 24.634], [1.168, 7.914, 20.987], [1.042, 9.556, 18.833], [1.649, 7.866, 23.164], [7.22, 0.636, 13.023], [8.335, 4.366, 24.696], [8.64, 9.13, 20.116], [0.276, 4.361, 24.642], [1.433, 2.465, 18.981], [4.21, 1.353, 19.76], [2.55, 7.946, 19.181], [5.408, 2.682, 20.557], [3.162, 9.726, 19.912], [6.898, 7.861, 23.166], [8.74, 0.526, 17.582], [2.762, 2.618, 22.884], [6.813, 4.336, 21.042], [6.873, 2.491, 19.085], [8.0, 7.994, 15.856], [0.238, 2.608, 22.686], [5.547, 5.934, 20.365], [8.017, 6.112, 22.874], [1.417, 4.391, 16.112], [5.483, 2.624, 22.685], [6.899, 0.866, 23.166], [2.762, 9.616, 22.873], [0.166, 9.839, 20.565], [5.525, 0.867, 24.633], [7.689, 0.564, 19.2], [5.036, 9.837, 20.459], [8.336, 7.858, 24.694], [8.946, 6.948, 20.281], [8.011, 2.617, 22.88], [3.086, 7.869, 24.691], [9.447, 1.065, 20.261], [4.233, 2.617, 24.271], [4.385, 4.372, 20.088], [1.646, 0.865, 23.167], [6.212, 9.771, 18.947], [3.085, 0.864, 24.692], [9.547, 4.318, 20.309], [0.234, 9.617, 22.681], [5.526, 7.866, 24.637], [9.019, 1.551, 13.269], [10.015, 1.843, 16.901], [3.085, 4.369, 24.702], [4.234, 6.116, 24.27], [7.96, 4.2, 19.07], [5.485, 9.611, 22.678], [1.487, 6.235, 19.001], [1.283, 1.002, 16.929], [6.714, 5.714, 18.782], [0.241, 6.111, 22.687], [4.349, 7.564, 20.146], [0.276, 0.861, 24.64], [8.008, 9.613, 22.884], [5.42, 2.012, 15.114], [8.201, 7.948, 20.411], [6.831, 8.701, 11.962], [3.328, 8.244, 17.364], [5.18, 5.302, 16.101], [4.493, 1.481, 14.676], [6.504, 0.836, 21.074], [5.93, 5.856, 15.426], [5.774, 8.837, 13.845], [9.225, 3.506, 17.745], [9.453, 2.007, 15.088], [9.494, 7.182, 17.433], [3.823, 10.416, 17.179], [10.253, 5.647, 15.102], [6.335, 2.567, 15.574], [4.427, 4.725, 16.778], [2.692, 4.304, 18.485], [3.982, 9.218, 16.709], [6.997, 7.829, 20.897], [0.586, 5.029, 15.603], [8.75, 7.592, 16.636]]}, "structure_after_r2SCAN": {"cell_angstrom": [10.5, 10.5, 30.0], "elements": "Si O Si O O Si Si O Si O O O O Si O Si O O O O Si O Si O O Si Si Si O O O O Si O O Si O O O Si O O O Si O Si O O O O O O O Si Si O O O O O O O Si Si Si O Si O O Si O O Hf Hf Hf Hf Hf O O O Hf Hf O Hf Hf O O O O O O Hf O O O O O O Hf Hf O Hf O O O O O O Hf O O O Hf O Hf O Hf Hf O O O O O Hf O Hf O O O O O Hf Hf O Hf Hf O O O O O O O O C C O O C O O O Ag O O O O O O O Ag C O C C", "tags": "111100101001000000000101111000010101001010100010101100110001111111110011222122222111221121121212111112121112121222121121221212121221122121112122111111111111111111111", "positions_angstrom": [[7.053, 4.765, 9.124], [5.22, 2.519, 11.849], [1.376, 1.082, 11.692], [1.299, 10.072, 12.37], [0.617, 8.298, 5.79], [5.634, 7.336, 8.471], [5.363, 4.109, 11.435], [6.863, 6.361, 8.92], [0.058, 9.156, 11.884], [8.092, 10.269, 7.866], [0.619, 5.64, 5.926], [5.005, 8.053, 9.756], [3.835, 1.949, 5.3], [0.667, 4.243, 6.756], [4.625, 6.351, 7.645], [8.202, 0.136, 6.272], [4.425, 3.103, 7.541], [7.179, 9.641, 5.46], [0.771, 4.534, 8.354], [8.822, 2.155, 8.5], [4.677, 1.736, 8.38], [5.689, 4.187, 9.833], [8.435, 2.931, 7.134], [2.66, 9.163, 9.648], [6.576, 4.891, 12.192], [2.95, 6.05, 11.468], [4.164, 1.383, 11.296], [1.352, 7.004, 6.386], [7.817, 1.752, 6.149], [5.42, 7.312, 5.298], [9.778, 3.491, 6.434], [0.099, 9.026, 10.274], [3.579, 0.453, 5.943], [8.336, 3.201, 12.716], [2.006, 3.444, 6.323], [3.896, 8.808, 10.638], [9.753, 10.49, 5.792], [1.272, 7.04, 8.019], [3.396, 7.624, 11.69], [5.799, 8.831, 5.865], [4.421, 10.238, 11.31], [2.869, 7.014, 5.837], [2.805, 1.688, 12.111], [7.788, 0.97, 8.915], [6.238, 1.427, 8.704], [0.658, 9.84, 6.288], [8.222, 4.46, 10.23], [2.009, 0.063, 5.733], [0.073, 6.235, 10.273], [0.725, 9.852, 7.897], [7.872, 0.399, 10.416], [9.232, 9.981, 12.341], [3.978, 0.544, 7.521], [3.627, 3.347, 6.146], [0.111, 6.25, 11.894], [1.255, 0.84, 10.077], [5.976, 8.555, 7.458], [4.214, 4.76, 5.547], [7.401, 4.099, 7.657], [1.593, 5.706, 12.325], [10.539, 7.721, 12.561], [3.896, 1.809, 9.769], [8.136, 4.525, 11.867], [1.174, 5.89, 9.143], [7.595, 10.055, 11.811], [4.056, 4.956, 11.875], [1.213, 9.852, 9.414], [9.285, 5.519, 12.419], [4.566, 9.791, 5.382], [4.319, 6.324, 6.042], [0.18, 1.963, 12.236], [2.601, 5.797, 9.902], [7.47, 3.593, 23.303], [10.058, 1.84, 24.402], [4.807, 8.842, 24.394], [0.915, 5.174, 20.674], [10.06, 8.839, 24.399], [8.911, 0.093, 24.827], [6.061, 5.341, 22.819], [3.339, 5.342, 23.014], [2.224, 3.593, 23.306], [2.915, -0.077, 18.591], [1.951, 0.078, 21.206], [0.963, 1.885, 20.664], [10.057, 5.338, 24.401], [6.101, 3.596, 24.778], [5.05, 8.24, 15.74], [2.028, 3.604, 21.256], [0.851, 7.095, 24.768], [1.756, 7.135, 21.121], [1.587, 8.768, 18.966], [2.224, 7.093, 23.298], [7.225, 0.633, 12.964], [8.909, 3.593, 24.83], [9.213, 8.355, 20.267], [0.85, 3.588, 24.776], [2.224, 1.766, 19.205], [4.826, 0.547, 19.945], [3.119, 7.185, 19.275], [5.992, 1.907, 20.691], [3.728, 8.964, 19.976], [7.473, 7.088, 23.3], [9.139, -0.148, 17.603], [3.336, 1.845, 23.018], [7.409, 3.578, 21.182], [7.457, 1.73, 19.234], [8.454, 8.101, 15.402], [0.812, 1.835, 22.82], [6.101, 5.16, 20.499], [8.591, 5.339, 23.008], [1.477, 3.214, 16.038], [6.058, 1.851, 22.818], [7.474, 0.093, 23.3], [3.336, 8.843, 23.006], [0.738, 9.063, 20.692], [6.1, 0.094, 24.767], [8.273, -0.193, 19.303], [5.596, 9.109, 20.568], [8.91, 7.086, 24.827], [9.517, 6.163, 20.323], [8.586, 1.844, 23.013], [3.66, 7.096, 24.825], [10.074, 0.303, 20.298], [4.807, 1.844, 24.404], [4.96, 3.585, 20.243], [2.221, 0.092, 23.3], [6.782, 9.012, 19.083], [3.66, 0.091, 24.825], [10.172, 3.526, 20.349], [0.809, 8.844, 22.814], [6.101, 7.093, 24.771], [9.032, 1.506, 13.236], [10.387, 1.155, 16.828], [3.66, 3.596, 24.835], [4.809, 5.343, 24.404], [8.516, 3.45, 19.184], [6.06, 8.838, 22.811], [2.024, 5.473, 19.097], [1.628, 0.304, 17.15], [7.23, 4.928, 18.912], [0.816, 5.338, 22.821], [4.893, 6.769, 20.255], [0.85, 0.088, 24.774], [8.583, 8.84, 23.018], [5.443, 1.398, 14.854], [8.777, 7.161, 20.514], [6.883, 8.665, 11.83], [3.833, 7.589, 17.47], [5.731, 5.02, 16.257], [4.64, 0.71, 14.382], [7.112, 0.068, 21.218], [6.662, 5.464, 15.746], [5.911, 8.487, 13.726], [9.685, 2.769, 17.787], [9.745, 1.369, 15.048], [9.369, 7.131, 17.299], [4.275, 9.765, 17.196], [10.686, 4.967, 15.223], [6.22, 2.092, 15.376], [4.784, 4.564, 16.768], [3.322, 3.6, 18.501], [4.421, 8.55, 16.739], [7.588, 7.028, 21.029], [0.834, 4.105, 15.617], [8.906, 7.618, 16.352]]}, "run_times": ["melt and quench of 2 cells with the learned potential PET-MAD, 64 runs (165 atoms): 2,186 to 5,695 s each on 4 vCPUs (AMD EPYC, Intel Xeon).", "r²SCAN relaxation, 126 runs (165 atoms): 220 to 1,682 s each on 16 vCPUs (AMD EPYC, Intel Xeon).", "HSE06 single point, 4 runs (165 atoms): 579 to 944 s each on 16 vCPUs (AMD EPYC, Intel Xeon)."]}